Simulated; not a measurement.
{"material": "amorphous Y₀.₇Ta₀.₃O₁.₅₄N₀.₁₇ on GaN", "family": "amorphous insulators on GaN and silicon carbide", "design": {"channel": "GaN", "host": "Y", "guest": "Ta", "share": 0.3, "nitrogen": 0.1}, "what": "one cell of amorphous Y₀.₇Ta₀.₃O₁.₅₄N₀.₁₇", "formula": "Ta11Y25N6O56", "method": "Quenched from the melt with the learned potential PET-MAD, which also gave the vibrations, and relaxed with its cell in r²SCAN (our DFT code). The gap with vibrations is from one snapshot, so its difference from the gap at rest is noisy. A gap is at Γ. It passes over one filled level for every 20 anions, and up to as many empty ones that are spread over fewer than ten atoms. The optical permittivity is from r²SCAN in VASP.", "check_against_measurements": {"summary": "Barriers for holes were compared with 18 photoemission values from three groups, mostly of simple oxides on GaN. A change of insulator within one group's values was 0.63 eV off, against 1.03 eV for predicting no change, but among the metal oxides alone it was hardly better than predicting no change. Barriers for electrons failed the same check (1.6 eV off, no better than no change), and oxynitrides, the interface's own dipole and the other properties are unchecked.", "properties": {"barrier for holes": {"bar": "missed, with an error in a change of 0.63 eV, where 0.5 was allowed and predicting no change gives 1.03", "least_change_taken_as_resolved": "0.65 eV"}}, "failed": {"barrier for electrons": "an error in a change of 1.63 eV, against a bar of 0.50 and 1.60 for predicting no change"}}, "known_limit": "Against 12 measured cases on GaN and SiC, ten of this method's conduction edges were within about 0.8 eV, as often high as low. MgO's was about 3 eV too low, and that of an oxide of Al and Ti 1.5 eV too high. So a change in the barrier for electrons between insulators was no better than predicting none.", "caveats": ["By our own rule, a cell is partly crystallised if its cations' strongest Bragg peak is over half a perfect crystal's. Glassy ones have 0.15 to 0.4 of it, and some lie between.", "The hybrid's gaps of these glasses can miss those of real films by about 2 eV either way. Silica's is 9.9 eV against a measured 8.9 (Afanas'ev and Stesmans, 2000), and MgO's barriers on GaN are 2.3 eV for holes and 0.1 for electrons, against a measured 1.2 and 2.8 (Supardan and colleagues, 2019)."], "quench_ps": 14.1, "partly_crystallised": false, "density_g_cm3": 6.164, "optical_permittivity_zz": 4.165, "gap_ev": {"r2scan": 3.929, "hse06": 4.865, "dielectric_dependent_pbe0": 5.539, "dielectric_dependent_pbe0_with_vibrations": 5.548}, "cations": {"Ta": {"anions_around": 5.364, "median_bond_angstrom": 1.96}, "Y": {"anions_around": 6.72, "median_bond_angstrom": 2.311}}, "largest_force_left_ev_angstrom": 0.046, "structure_from_learned_potential": {"lattice_angstrom": [[11.182, 0.0, 0.0], [0.0, 11.182, 0.0], [0.0, 0.0, 11.182]], "sites_fractional": [["O", 0.9654, 0.0685, 0.859], ["O", 0.1026, 0.1456, 0.6398], ["O", 0.7949, 0.2812, 0.9162], ["O", 0.6557, 0.7204, 0.8153], ["Ta", 0.2529, 0.6656, 0.884], ["Y", 0.9298, 0.4169, 0.8191], ["O", 0.3192, 0.22, 0.1391], ["Ta", 0.9563, 0.729, 0.3455], ["Y", 0.4737, 0.6456, 0.421], ["O", 0.8398, 0.5847, 0.748], ["O", 0.8749, 0.3534, 0.191], ["Ta", 0.7166, 0.8526, 0.4896], ["O", 0.8819, 0.8258, 0.5267], ["O", 0.0706, 0.1987, 0.1651], ["O", 0.4475, 0.983, 0.9366], ["Ta", 0.7411, 0.6822, 0.1931], ["Y", 0.8025, 0.1034, 0.7429], ["O", 0.2549, 0.1428, 0.9269], ["Y", 0.4836, 0.5565, 0.1352], ["Y", 0.9361, 0.1759, 0.0205], ["O", 0.589, 0.388, 0.106], ["O", 0.6492, 0.0408, 0.8458], ["Y", 0.5039, 0.341, 0.5203], ["N", 0.7788, 0.799, 0.3118], ["Y", 0.4235, 0.9513, 0.3397], ["Y", 0.4739, 0.1286, 0.7539], ["Y", 0.5117, 0.7866, 0.9322], ["O", 0.8849, 0.1061, 0.5571], ["Ta", 0.9796, 0.2692, 0.2935], ["O", 0.0203, 0.6493, 0.4736], ["O", 0.3698, 0.2768, 0.6626], ["O", 0.4341, 0.4347, 0.3223], ["O", 0.6634, 0.8919, 0.0636], ["Ta", 0.7923, 0.6696, 0.902], ["Y", 0.121, 0.0287, 0.2506], ["Y", 0.263, 0.7327, 0.1764], ["Y", 0.6244, 0.5735, 0.6761], ["N", 0.3674, 0.678, 0.0139], ["Y", 0.0217, 0.8286, 0.998], ["O", 0.1821, 0.841, 0.8835], ["O", 0.1013, 0.8815, 0.6502], ["Y", 0.4932, 0.2499, 0.2376], ["Y", 0.7091, 0.1363, 0.4694], ["Y", 0.1518, 0.0295, 0.7947], ["Y", 0.2329, 0.3387, 0.0003], ["O", 0.419, 0.8204, 0.4862], ["O", 0.2561, 0.3663, 0.4676], ["O", 0.6249, 0.5846, 0.2791], ["O", 0.4407, 0.7439, 0.2507], ["O", 0.2728, 0.4865, 0.8643], ["O", 0.64, 0.2833, 0.3635], ["N", 0.2718, 0.9426, 0.1544], ["O", 0.3261, 0.0192, 0.679], ["O", 0.6394, 0.6518, 0.0419], ["O", 0.6067, 0.4597, 0.8418], ["Y", 0.2677, 0.1602, 0.5184], ["Ta", 0.3485, 0.0634, 0.0617], ["O", 0.9138, 0.3473, 0.4427], ["O", 0.5332, 0.2244, 0.9301], ["Y", 0.9966, 0.7122, 0.6634], ["O", 0.9747, 0.9862, 0.1056], ["N", 0.8611, 0.2885, 0.691], ["O", 0.6439, 0.9719, 0.3779], ["O", 0.2307, 0.9857, 0.4189], ["O", 0.749, 0.1201, 0.0824], ["O", 0.911, 0.7792, 0.8437], ["O", 0.3887, 0.74, 0.7855], ["O", 0.0429, 0.3577, 0.9762], ["O", 0.1823, 0.648, 0.7057], ["O", 0.4308, 0.155, 0.404], ["O", 0.0931, 0.4171, 0.2727], ["O", 0.8542, 0.7364, 0.0616], ["O", 0.8436, 0.52, 0.9727], ["O", 0.0866, 0.1764, 0.4078], ["O", 0.8674, 0.1354, 0.3107], ["O", 0.2659, 0.6137, 0.3639], ["Ta", 0.2559, 0.456, 0.3221], ["Y", 0.9925, 0.5183, 0.1153], ["O", 0.1123, 0.642, 0.9916], ["O", 0.072, 0.3968, 0.6687], ["O", 0.9931, 0.9036, 0.3347], ["N", 0.8671, 0.5902, 0.261], ["Y", 0.7525, 0.4417, 0.3596], ["O", 0.0663, 0.7131, 0.2148], ["Y", 0.8115, 0.9761, 0.2145], ["Ta", 0.6443, 0.3461, 0.9518], ["Y", 0.2649, 0.4583, 0.6649], ["Ta", 0.9845, 0.2713, 0.5864], ["N", 0.5014, 0.0685, 0.1503], ["O", 0.6358, 0.7144, 0.5311], ["O", 0.2869, 0.4765, 0.1461], ["O", 0.6062, 0.1974, 0.6249], ["Ta", 0.6158, 0.042, 0.0147], ["O", 0.4393, 0.5296, 0.5907], ["O", 0.7021, 0.9663, 0.608], ["Y", 0.0275, 0.9877, 0.5108], ["Y", 0.298, 0.8273, 0.6344], ["O", 0.6621, 0.4624, 0.5263]]}, "structure_after_r2scan": {"lattice_angstrom": [[11.188, -0.098, -0.027], [-0.098, 11.265, 0.408], [-0.027, 0.408, 11.115]], "sites_fractional": [["O", 0.9874, 0.0177, 0.8711], ["O", 0.1048, 0.1462, 0.6457], ["O", 0.8055, 0.3194, 0.9754], ["O", 0.6475, 0.71, 0.7979], ["Ta", 0.2468, 0.6666, 0.8698], ["Y", 0.9285, 0.4283, 0.8335], ["O", 0.3083, 0.2113, 0.1412], ["Ta", 0.9629, 0.7338, 0.3264], ["Y", 0.4743, 0.6455, 0.4066], ["O", 0.8406, 0.594, 0.7469], ["O", 0.8678, 0.3717, 0.2207], ["Ta", 0.7119, 0.858, 0.4929], ["O", 0.8685, 0.8567, 0.5655], ["O", 0.0343, 0.2034, 0.1689], ["O", 0.4547, 0.9812, 0.9446], ["Ta", 0.7344, 0.7078, 0.1878], ["Y", 0.822, 0.9791, 0.7516], ["O", 0.2729, 0.1482, 0.9158], ["Y", 0.4843, 0.5624, 0.122], ["Y", 0.9431, 0.1682, 0.9896], ["O", 0.553, 0.3805, 0.0777], ["O", 0.6727, 0.9495, 0.8816], ["Y", 0.4976, 0.3493, 0.5147], ["N", 0.7927, 0.8016, 0.326], ["Y", 0.4262, 0.9712, 0.3395], ["Y", 0.4651, 0.1372, 0.7513], ["Y", 0.5066, 0.7962, 0.8937], ["O", 0.8776, 0.0998, 0.5902], ["Ta", 0.9706, 0.2676, 0.3082], ["O", 0.0002, 0.6611, 0.4734], ["O", 0.3611, 0.2803, 0.6653], ["O", 0.4318, 0.4414, 0.3134], ["O", 0.6622, 0.8843, 0.1328], ["Ta", 0.7851, 0.679, 0.8987], ["Y", 0.1303, 0.0416, 0.2463], ["Y", 0.2697, 0.7478, 0.1514], ["Y", 0.6185, 0.5705, 0.6691], ["N", 0.3676, 0.6759, 0.9928], ["Y", 0.0141, 0.8436, 0.9927], ["O", 0.1906, 0.8418, 0.9025], ["O", 0.1004, 0.8881, 0.6513], ["Y", 0.4916, 0.2592, 0.239], ["Y", 0.7086, 0.1453, 0.485], ["Y", 0.1715, 0.0164, 0.796], ["Y", 0.2378, 0.3456, 0.9941], ["O", 0.4218, 0.8172, 0.4622], ["O", 0.2607, 0.3679, 0.4665], ["O", 0.6306, 0.5891, 0.2698], ["O", 0.4422, 0.7218, 0.2248], ["O", 0.277, 0.49, 0.8519], ["O", 0.6383, 0.2943, 0.3631], ["N", 0.2847, 0.9506, 0.1639], ["O", 0.3311, 0.0193, 0.6702], ["O", 0.6401, 0.6661, 0.0292], ["O", 0.6198, 0.4358, 0.8224], ["Y", 0.2659, 0.1638, 0.5174], ["Ta", 0.3593, 0.0697, 0.0613], ["O", 0.8965, 0.3214, 0.4729], ["O", 0.5813, 0.1833, 0.9124], ["Y", 0.9907, 0.7144, 0.6618], ["O", 0.9877, 0.9883, 0.1126], ["N", 0.8912, 0.2428, 0.7748], ["O", 0.6517, 0.9831, 0.3794], ["O", 0.2371, 0.9846, 0.43], ["O", 0.7662, 0.0999, 0.0674], ["O", 0.8962, 0.7988, 0.8253], ["O", 0.3745, 0.7575, 0.7627], ["O", 0.0507, 0.3634, 0.9788], ["O", 0.1786, 0.6526, 0.6916], ["O", 0.4268, 0.1593, 0.4027], ["O", 0.087, 0.4153, 0.2863], ["O", 0.8402, 0.7619, 0.0457], ["O", 0.8535, 0.5425, 0.9765], ["O", 0.0961, 0.1707, 0.4004], ["O", 0.8637, 0.1297, 0.3419], ["O", 0.2579, 0.6158, 0.3518], ["Ta", 0.2523, 0.4606, 0.3159], ["Y", 0.997, 0.5188, 0.1154], ["O", 0.0999, 0.6336, 0.9626], ["O", 0.0569, 0.4004, 0.6718], ["O", 0.0033, 0.9067, 0.3415], ["N", 0.8681, 0.6104, 0.2437], ["Y", 0.7611, 0.453, 0.365], ["O", 0.0719, 0.7291, 0.1895], ["Y", 0.8257, 0.986, 0.2305], ["Ta", 0.6459, 0.3303, 0.9497], ["Y", 0.2559, 0.462, 0.6555], ["Ta", 0.9725, 0.2554, 0.6313], ["N", 0.5108, 0.0829, 0.1486], ["O", 0.6327, 0.7139, 0.5199], ["O", 0.2751, 0.4726, 0.1393], ["O", 0.5895, 0.2045, 0.6189], ["Ta", 0.6252, 0.0182, 0.0287], ["O", 0.4341, 0.5312, 0.5831], ["O", 0.6691, 0.958, 0.6141], ["Y", 0.0196, 0.9999, 0.5096], ["Y", 0.2887, 0.8385, 0.599], ["O", 0.6589, 0.4646, 0.5258]]}, "run_times": ["r²SCAN and HSE06 on the channel's crystal in our DFT code (4 atoms): 11 s on 16 vCPUs (Intel Xeon).", "melt, quench and vibrations of the glass with PET-MAD, 6 runs (98 atoms): 723 to 1,989 s each on 4 vCPUs (AMD EPYC, Intel Xeon).", "r²SCAN relaxation of the glass in our DFT code, 6 runs (98 atoms): 252 to 1,054 s each on 16 vCPUs (AMD EPYC, Intel Xeon).", "levels of the glass in our DFT code, once with HSE06 and twice with dielectric-dependent PBE0, 6 runs (98 atoms): 212 to 348 s each on 16 vCPUs (AMD EPYC, Intel Xeon).", "melt and quench of the insulator on the channel with PET-MAD, 10 runs (285 atoms): 1,386 to 3,590 s each on 16 vCPUs (AMD EPYC).", "r²SCAN relaxation of the stack in our DFT code, 10 runs (375 atoms): 391 to 868 s each on 16 vCPUs (AMD EPYC, Intel Xeon)."]}